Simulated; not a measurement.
{"formula": "GaAlAs2", "space_group": "P-4m2", "property": "point defect", "of": {"defect": "C on As's site"}, "method": {"name": "r²SCAN supercell at one k-point, searched from several starting structures in PBEsol, corrected for its size, and set against HSE06's band edges, with the energies of the states that are stable or nearly so from a larger supercell of 96 atoms", "program": "VASP 6.6.1, with our DFT code for the band edges and the permittivity, and pydefect 0.10.1 for the correction", "known_error": "Twenty-four acceptors' levels were 0.26 eV from measured ones on average, and mostly too deep; formation energies were 0.5 eV off for Schottky and Frenkel pairs, nearly all in halides, and a like calculation of neutral oxygen vacancies was 0.8 eV off; those tests had no larger supercell, with which 21 acceptors' error fell from 0.22 to 0.16 eV."}, "notes": ["Charges from +1 to −1 were calculated, in a supercell of 48 atoms whose images lie 10.6 Å apart. There, at one mean-value k-point, away from Γ, VASP relaxed 13 defect structures with PBEsol, and then, with r²SCAN, the best at each charge that the defect held. A relaxation stops, often at its first step in the second functional, once it is predicted to gain under 4 meV more in the first or 8 meV in the second, and that gain is counted. One that runs out of steps may have up to 50 meV left. The size correction (after Kumagai and Oba) uses a static permittivity of 11.7 to 11.8 by axis.", "Only the nearest neighbours are listed, so longer bonds may be left out.", "The remaining notes are on the crystal's structure and ground state.", "The gap in r²SCAN is typically 20 to 30% too narrow, by our tests."], "caution": "Some of these results are doubtful; see the notes after them.", "structure": {"cell": {"a": 4.013, "c": 5.668}, "sites": [["Ga", "1a", 0, 0, 0], ["Al", "1c", 0.5, 0.5, 0.5], ["As", "2g", 0, 0.5, 0.2507]], "relaxed_in": "r²SCAN", "starting_structure": "an ordered model of a disordered alloy, made by putting other elements into a structure from the Materials Project or the Crystallography Open Database and relaxing it with the learned potential PET-OMat"}, "values": {"host_band_gap_eV": 1.84, "stable_charges": [0, -1], "transition_levels": [{"charges": "0/-1", "above_valence_band_eV": 0.04, "below_conduction_band_eV": 1.8, "kind": "shallow acceptor"}], "formation_energy_with_fermi_level_at_valence_band_top_eV": {"0": 2.14, "-1": 2.17}, "formation_energy_with_fermi_level_in_mid_gap_eV": 1.25, "growth_for_these_energies": {"favours_the_defect": "most", "chemical_potentials_from_elements_at_0_K_eV": {"C": 0.0, "As": -0.87}, "in_equilibrium_with": ["elemental C", "solid GaAs from the Materials Project", "solid Al₄C₃ from the Materials Project"]}}, "ground_state": {"method": "r²SCAN", "program": "our DFT code", "energy_above_hull_meV_per_atom": 4, "magnetic_order": "none"}, "notes_on_the_results": {"notes": ["Aligned by the mean electrostatic potential, HSE06's valence-band top lies 0.20 eV below r²SCAN's, and its conduction-band bottom 0.19 eV above r²SCAN's, whose gap is 1.45 eV with the supercell's settings. Unless it is said below, a deep level stays put while those edges move, so its depth changes by that edge's shift.", "With r²SCAN, VASP also relaxed the states that are stable or nearly so in a larger supercell, of 96 atoms whose images lie 13.9 Å apart, and corrected them likewise. That changed their energies by −0.05 eV at −1. The results include those changes, while the structures and any other state's energy are the first cell's. Counting from the valence-band top, the first cell alone gave (0/−1) shallow, about 0.038 eV from the valence-band top by a hydrogen-like model.", "The level (0/−1) is shallow: no deeper state of its hole was found by a search that began in PBEsol, and a hydrogen-like model with a calculated band mass of 0.39 free-electron masses binds it by roughly 0.038 eV.", "At a charge of −1, it has 2 Al at 2.01 Å and 2 Ga at 2.06 Å, where As had 2 Al at 2.45 Å and 2 Ga at 2.46 Å.", "These energies put the crystal 4 meV per atom above its competing phases of other formulas, which is within the functional's error, so it is taken as level with them, which narrows the chemical potentials' range or fixes them.", "With the Fermi level at the valence-band top, the formation energy is 3.62 eV at a charge of +1. By these runs that charge is never stable, and in a larger cell the defect may not keep it.", "Another form of this crystal is 1 meV per atom lower, so this one may be unstable to a distortion that this supercell can't hold."]}, "run_times": {"this_property": ["Our DFT code, r²SCAN single point (4 atoms, 96 k-points): 5 s on 4 vCPUs (AMD EPYC).", "Our DFT code, HSE06 single point with band energies (4 atoms, 245 k-points, bands at 2 k-points): 21 s on 16 vCPUs (AMD EPYC).", "Our DFT code, r²SCAN single point with band energies (4 atoms, 245 k-points, bands at 4 k-points): 5 s on 4 vCPUs (AMD EPYC).", "Our DFT code, r²SCAN DFPT Γ-point phonons, permittivity and Born charges with their ground state (4 atoms, 150 k-points, 968-point k-mesh for the density and further k-points of its own for the field's response): 52 s on 4 vCPUs (AMD EPYC).", "pydefect, finite-size charge corrections, 12 runs: 2 to 3 s each on 4 vCPUs (AMD EPYC), summing to 30 s.", "Its runs, timed or not, include those on the perfect crystal, and any on an element, but not those behind its hull of competing phases."]}}